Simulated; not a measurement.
{"formula": "In2SnMoO8", "space_group": "Cmmm", "property": "Mössbauer parameters", "of": {"nucleus": "119Sn"}, "method": {"name": "r²SCAN", "program": "dft", "known_error": "In our tests its isomer shifts missed 27 measured ones by 0.12 mm/s on average, and its splittings were typically a quarter off, and too large for tin(II)."}, "notes": ["The parameters are for atoms at rest. Velocities are for the γ ray of 23.87 keV. The splitting has the sign of eQVzz, for the excited level's tabulated quadrupole moment Q of −132 mb (Stone, IAEA, INDC(NDS)-0833, 2021).", "The isomer shift is against CaSnO₃ or SnO₂, from the density at the nucleus by a straight line that is fitted to the measured shifts of 27 sites. How well it ranks similar crystals hasn't been tested.", "Spin–orbit coupling is left out, which can move the gradients at and beside In and Sn. In our tests it moved some heavy elements' by next to nothing, and Bi's in Bi₂Se₃ by over half.", "The remaining notes are on the crystal's structure and ground state.", "The gap in r²SCAN is typically 20 to 30% too narrow, by our tests."], "values": {"sites": {"Sn": {"isomer_shift_mm_per_s": 0.22, "quadrupole_splitting_mm_per_s": 1.73, "Vzz_1e21_V_per_m2": -20.3, "asymmetry": 0.4, "Vzz_axis": "along a (towards a neighbouring O)"}}}, "structure": {"cell": {"a": 6.675, "b": 6.934, "c": 6.384}, "sites": [["In", "4k", 0, 0, 0.2518], ["Sn", "2b", 0.5, 0, 0], ["Mo", "2c", 0.5, 0, 0.5], ["O", "4g", 0.2047, 0, 0], ["O", "4h", 0.2141, 0, 0.5], ["O", "8n", 0, 0.317, 0.2717]], "relaxed_in": "r²SCAN", "starting_structure": "a calculated one from the Alexandria database"}, "ground_state": {"method": "r²SCAN", "program": "dft", "energy_above_hull_meV_per_atom": 84, "magnetic_order": "none"}, "notes_on_the_results": {"notes": ["By Löwdin's projections, Sn's valence shell holds 0.82 s and 1.39 p electrons, of which the p orbital along the axis of Vzz holds 0.48 electrons, and the two across it 0.45 each on average. These counts move charge from anions to cations, so they compare only between sites with like neighbours, and to about 0.03 electron. In our tests an imbalance of under 0.2 electron followed the gradient poorly. In a few test crystals an s electron was worth about +3.6 mm/s of shift, and a p electron −0.4."]}, "run_times": {"this_property": ["r²SCAN single point with electric field gradients (12 atoms, 256 k-points): 15 s on 4 vCPUs (AMD EPYC).", "r²SCAN single point (12 atoms, 256 k-points): 21 s on 4 vCPUs (AMD EPYC).", "Together these used 2.4 vCPU-minutes."]}}